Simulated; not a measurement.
{"subject": "a clean grain boundary", "material": "Ag (fcc)", "boundary": "Σ3 (55-7)/(-1-13)[1-10] asymmetric tilt boundary", "method": "Plane-wave PAW DFT in our DFT code, at 0 K, without vibrations or spin–orbit coupling. The cell is a periodic bicrystal of 68 atoms, with two equivalent boundaries about 14 Å apart. r²SCAN relaxed its atoms (to 0.01 eV/Å, from a shaken start in place of the program's test for saddles) and its third vector, with the other two held at r²SCAN's bulk lattice. The boundary's energy is the bicrystal's excess over the perfect crystal, on the same k-points in the plane. The work of separation is the energy to part one boundary into two faces in the same repeat, so it has no plastic work and no larger reconstruction. The faces are as the cut leaves them, and may keep part of the boundary. r²SCAN relaxed the faces on a coarser mesh, and their energy is on the bicrystal's. The values in PBEsol and RPBE are single points on r²SCAN's structures, scaled evenly to each method's own bulk volume. The bicrystal's mesh has 88 k-points, a Gaussian smearing of 0.15 eV is extrapolated to none, and the smooth cutoff's middle is 450 eV in r²SCAN, 450 eV in PBEsol and 450 eV in RPBE. The search for lower electronic states was on for these energies.", "search": "Potentials only proposed the structures. 2,949 trials, many with annealing, varied the grains' slide and the boundary's number of atoms, in repeats of up to 2 coincidence cells. Most ran on the learned potential NEP89, and the learned potential PET-MAD ranked the best. The first two searches, which were independent, ended on the same energy. r²SCAN relaxed 4 candidates, and this is the lowest that ended soundly, or the simplest within 0.003 J/m² plus 0.7% of it. The cut is the weakest that the potential found among 45 flat and wavy ones, with the two weakest compared in r²SCAN.", "lab_check": "This sort missed its lab check, of clean boundaries in metals. The median of three of our higher-energy boundaries stood for a polycrystal. The energies were measured hot, and ours are at 0 K. Works of separation are unchecked.", "our_tests": "These are of samples from all our crystals. Of 62 boundaries searched again, about three times as long and from other seeds, 4 fell by 3 to 5% in energy and no other by over 1%. In 30, grains 1.7 times as thick changed the energy by 1.3% on average (at most 6.5%), and the excess volume by 0.03 Å (10% of its mean). Relaxing 13 again, with no symmetry and the program's own tolerances and test for saddles, left 12 within 0.5%, while one grain of the other transformed. On six, VASP's r²SCAN was within 3% of our DFT code's in the work of separation, and in the energy within 4%, or 0.003 J/m² for a twin of 0.02.", "doubts": ["Some of these results are doubtful; see the notes after them."], "geometry": {"disorientation_deg": 60.0, "lower_grain's_directions": {"x": "[1-10]", "y": "[-7 -7 -10]"}, "r²SCAN_lattice_constants_A": [4.105, 4.105, 4.105], "in_series": ["the misorientation of the (111) twin, on other planes through [1-10], at 80.0° (the plane's inclination to (111))"]}, "boundary_energy_J_m2": {"r²SCAN": 0.374, "PBEsol": 0.449, "RPBE": 0.298}, "work_of_separation_J_m2": {"r²SCAN": 1.7, "PBEsol": 1.85, "RPBE": 0.98}, "agreement": "The methods agree on the sign of the boundary's energy, and span 40% of r²SCAN's value. The methods agree on the sign of the work of separation, and span 51% of r²SCAN's value.", "r²SCAN_plain_faces": {"about": "r²SCAN relaxed the perfect crystal's slab, 14 Å thick or more and in its smallest repeat, at the flat cut on this plane that the potential found weakest. Where the grains' planes differ, it's the mean of their two slabs. The work to those faces is the work of that cleaving less the boundary's energy.", "work_of_cleaving_the_perfect_crystal_J_m2": 2.07, "work_of_separation_to_those_faces_J_m2": 1.69}, "r²SCAN_form": {"about": "A bond joins atoms within 3.5 Å. An atom is disturbed if its nearest shells, of twelve or more atoms, lie, as a root mean square, over a tenth of the shortest bond from their places in either grain. A hole's radius is the distance from its middle to the nearest nucleus. Counts are for one boundary.", "excess_volume_A3_per_A2": 0.22, "repeat_in_coincidence_cells": 1, "repeat's_area_A2": 41.9, "the_boundary's_plane_is": "no mirror or glide plane", "disturbed_atoms_per_nm2": 47.7, "net_bonds_missing_per_nm2": 4.8, "bonds_cut_in_separation_per_nm2": 42.9, "shortest_distances_A": {"bicrystal": {"Ag–Ag": 2.75}, "bulk": {"Ag–Ag": 2.9}}, "roomiest_hole's_radius_A": {"bicrystal": 2.21, "bulk": 2.05}}, "r²SCAN_sites": {"about": "The 12 most disturbed of the boundary's unlike sites, and then the bulk's.", "columns": ["element", "height_over_the_boundary_A", "in_each_repeat", "bonds", "shortest_bond_A", "mean_bond_A", "voronoi_volume_A3", "bader_charge_e"], "rows": [["Ag", -0.17, 1, 11, 2.75, 2.9, 18.0, 0.0], ["Ag", 1.05, 1, 11, 2.78, 2.91, 18.1, 0.0], ["Ag", 0.3, 1, 12, 2.79, 2.91, 17.4, -0.01], ["Ag", 1.48, 1, 11, 2.8, 2.88, 17.7, -0.01], ["Ag", -0.92, 1, 12, 2.77, 2.9, 17.0, -0.01], ["Ag", -0.41, 1, 12, 2.86, 2.95, 18.1, 0.01], ["Ag", 2.69, 1, 11, 2.8, 2.87, 17.4, -0.01], ["Ag", 3.81, 1, 11, 2.78, 2.88, 17.7, 0.0], ["Ag", -1.67, 1, 12, 2.87, 2.97, 18.5, 0.01], ["Ag", 2.58, 1, 11, 2.75, 2.9, 17.9, 0.0], ["Ag", -2.07, 1, 12, 2.77, 2.91, 17.0, -0.02], ["Ag", 1.09, 1, 13, 2.9, 3.0, 18.5, 0.01], ["Ag", "bulk", null, 12, 2.9, 2.9, 17.3, 0.0]]}, "r²SCAN_other_forms": [{"repeat_in_coincidence_cells": 1, "boundary_energy_J_m2": 0.388, "excess_volume_A3_per_A2": 0.23}, {"repeat_in_coincidence_cells": 1, "boundary_energy_J_m2": 0.391, "excess_volume_A3_per_A2": 0.1}], "r²SCAN_structure": {"about": "The relaxed bicrystal, in Cartesian Å. One boundary lies at z = 14.25, and the other at about -1.", "cell": [[2.903, 0.0, 0.0], [-1.451, 14.441, 0.0], [0.0, -7.239, 28.495]], "atoms": ["Ag 1.45 10.41 0.41", "Ag 0.00 0.71 0.91", "Ag 0.00 5.56 1.16", "Ag 1.45 3.12 1.57", "Ag 1.45 7.88 2.14", "Ag 1.45 12.76 2.58", "Ag 0.00 10.30 2.77", "Ag 1.45 0.71 3.40", "Ag 1.45 5.62 3.90", "Ag 0.00 3.15 3.93", "Ag 0.00 8.06 4.65", "Ag 1.45 10.53 5.12", "Ag 0.00 13.00 5.25", "Ag 0.00 1.03 5.92", "Ag 1.45 3.51 6.27", "Ag 0.00 5.98 6.54", "Ag 1.45 8.46 7.20", "Ag 0.00 10.93 7.47", "Ag 0.00 -1.03 7.82", "Ag 1.45 1.44 8.49", "Ag 0.00 3.91 8.62", "Ag 1.45 6.38 9.09", "Ag 1.45 11.29 9.82", "Ag 0.00 8.82 9.84", "Ag 1.45 -0.71 10.35", "Ag 1.45 4.15 10.97", "Ag 0.00 1.68 11.16", "Ag 0.00 6.56 11.60", "Ag 0.00 11.32 12.17", "Ag 1.45 8.88 12.58", "Ag 0.00 -0.71 12.83", "Ag 0.00 4.03 13.33", "Ag 1.45 1.60 13.84", "Ag 1.45 6.41 14.07", "Ag 0.00 -3.34 14.55", "Ag 1.45 -0.86 15.29", "Ag 0.00 8.65 15.33", "Ag 1.45 3.83 15.72", "Ag 0.00 1.45 16.54", "Ag 1.45 6.47 16.82", "Ag 1.45 -3.20 16.94", "Ag 1.45 9.03 17.96", "Ag 1.45 -0.57 18.06", "Ag 0.00 4.27 18.11", "Ag 1.45 2.04 19.14", "Ag 0.00 6.87 19.29", "Ag 0.00 -2.74 19.34", "Ag 1.45 -4.95 20.45", "Ag 0.00 -0.10 20.50", "Ag 1.45 4.70 20.57", "Ag 0.00 2.50 21.66", "Ag 1.45 7.31 21.74", "Ag 1.45 -2.28 21.79", "Ag 0.00 -4.49 22.89", "Ag 1.45 0.33 22.95", "Ag 0.00 5.16 23.10", "Ag 1.45 2.94 24.13", "Ag 0.00 7.78 24.18", "Ag 0.00 -1.83 24.28", "Ag 1.45 -4.04 25.30", "Ag 0.00 0.74 25.41", "Ag 1.45 5.75 25.70", "Ag 0.00 3.37 26.51", "Ag 1.45 -1.44 26.90", "Ag 1.45 -6.38 26.94", "Ag 0.00 -3.89 27.69", "Ag 0.00 0.79 28.16", "Ag 0.00 5.61 28.40"]}, "notes_on_the_results": {"doubts": ["With all its atoms free, the cleaved cell's thin grains or its second boundary changed, and r²SCAN's work of separation was 1.56 J/m². So the half of it around that boundary was held, which can leave the work a few per cent high.", "On the final mesh the cleaved cell has a force of 0.3 eV/Å left, counting its held atoms.", "The grains are distorted even in their middles (an atom's neighbours lie up to 0.15 Å from their places), so the two boundaries interact. ", "Its other forms may differ from it only in their grains' thickness."]}, "run_times": ["search for the boundary's low forms, on the learned potential NEP89 (in LAMMPS) and the learned potential PET-MAD, 2 runs: 772 to 914 s each on 16 vCPUs (AMD EPYC).", "r²SCAN relaxation of the bulk, in our DFT code (1 atoms): 17 s on 16 vCPUs (AMD EPYC).", "r²SCAN relaxation of one form of the boundary, with single points of it and of the perfect crystal, in our DFT code, 4 runs (67 to 69 atoms): 183 to 929 s each on 16 vCPUs (AMD EPYC 9755, AMD EPYC 9R45, Intel Xeon, Intel Xeon 6975P-C).", "r²SCAN single points of the bicrystal and the perfect crystal, in our DFT code (68 atoms): 2,083 s on 16 vCPUs (Intel Xeon).", "search for the weakest cut, on the learned potential PET-MAD, 2 runs (68 atoms): 94 to 107 s each on 16 vCPUs (AMD EPYC).", "r²SCAN relaxation and single point of the cleaved cell, in our DFT code, 4 runs (68 atoms): 1,323 to 2,411 s each on 16 vCPUs (AMD EPYC, Intel Xeon).", "PBEsol relaxation of the bulk, in our DFT code (1 atoms): 20 s on 16 vCPUs (AMD EPYC).", "PBEsol single points of the bicrystal and the perfect crystal, in our DFT code (68 atoms): 38 s on one H100.", "PBEsol single point of the cleaved cell, in our DFT code (68 atoms): 30 s on one H100.", "RPBE relaxation of the bulk, in our DFT code (1 atoms): 13 s on 16 vCPUs (AMD EPYC).", "RPBE single points of the bicrystal and the perfect crystal, in our DFT code (68 atoms): 43 s on one H100.", "RPBE single point of the cleaved cell, in our DFT code (68 atoms): 33 s on one H100.", "r²SCAN single points of the bicrystal and the perfect crystal, in our DFT code, 2 runs (67 to 69 atoms): 78 to 102 s each on one H100.", "search for the perfect crystal's weakest flat cut, on the learned potential PET-MAD (34 atoms): 18 s on 8 vCPUs (Intel Xeon).", "r²SCAN relaxation and single point of the cleaved cell, in our DFT code (34 atoms): 21 s on one H100.", "r²SCAN relaxation and single point of the cleaved cell, in our DFT code (12 atoms): 213 s on 8 vCPUs (Intel Xeon)."]}